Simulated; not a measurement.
{"formula": "Na2ZnS2", "space_group": "P2_1/c", "property": "relaxed structure and formation energy", "method": {"name": "r²SCAN", "program": "dft", "known_error": "On compounds other than oxides and halides in our tests, it missed measured formation enthalpies by 0.06 eV per atom and volumes by 1.6% on average. Its competing phases and elements may have used any of our builds. Put on one zero, their energies agreed within 0.13 meV per atom in nine of ten, but about one magnetic run in fifty ended in another state."}, "notes": ["A learned potential took the relaxation's first steps, and DFT finished it. No distortion of lower symmetry was looked for, except any that an order of spins or orbitals brings, so the crystal may be unstable against one.", "The hull is built from a list of measured and predicted phases of these elements, in the same method. Most of those were relaxed by a learned potential and then loosely by DFT, which in a few left the potential's cell as it was.", "A label such as Na1 counts that element's sites, in the structure's order.", "The formation energy is relative to bcc Na, hcp Zn and orthorhombic S₈.", "The relaxed crystal is itself among the listed phases, one from the Materials Project.", "The gap in r²SCAN is typically 20 to 30% too narrow, by our tests."], "values": {"formation_energy_eV_per_atom": -1.178, "energy_above_hull_meV_per_atom": 5, "cohesive_energy_eV_per_atom": 3.09, "band_gap_eV": 2.96, "gap_is_direct": true, "least_direct_gap_eV": 2.96, "density_g_per_cm3": 2.76, "volume_Å3_per_atom": 21.1, "magnetic_order": "none", "dimensions_of_bonding": 3, "is_polar": false, "nearest_neighbours_Å": {"Zn–S": 2.27, "Na–S": 2.79}, "neighbours": {"Na1": "5 S (4 at 2.79 to 2.85 and 1 at 3.46 Å), 1 Zn at 3.27 Å and 4 Na (1 at 3.39, 2 at 3.42 and 1 at 3.45 Å) [1 more S at 4.11 Å]", "Na2": "5 S at 2.79 to 3.26 Å and 1 Zn at 3.10 Å [1 more S at 3.57 Å]", "Zn": "4 S at 2.27 to 2.43 Å [ZnS₄ tetrahedron, angles 95 to 114°]", "S1": "1 Zn at 2.27 Å and 6 Na at 2.79 to 2.85 Å", "S2": "3 Zn (1 at 2.34, 1 at 2.39 and 1 at 2.43 Å) and 4 Na at 2.80 to 3.46 Å"}, "shortest_distances_of_other_pairs_Å": {"Zn–Zn": 3.27}, "lowest_mixture_of_other_formulas": [{"formula": "Na4Zn3S5", "space_group": "Pnma", "share_of_atoms": 0.686, "formation_energy_eV_per_atom": -1.154, "structure_is_from": "the Materials Project"}, {"formula": "Na6ZnS4", "space_group": "P6_3mc", "share_of_atoms": 0.314, "formation_energy_eV_per_atom": -1.249, "structure_is_from": "the Materials Project"}], "energy_above_that_mixture_meV_per_atom": 5}, "structure": {"cell": {"a": 8.817, "b": 7.032, "c": 6.821, "beta": 93.89}, "sites": [["Na", "4e", 0.0508, 0.2365, 0.0114], ["Na", "4e", 0.3232, 0.6718, 0.9516], ["Zn", "4e", 0.3718, 0.0954, 0.8457], ["S", "4e", 0.146, 0.543, 0.2477], ["S", "4e", 0.4123, 0.1116, 0.1956]], "relaxed_in": "r²SCAN", "before_relaxation": {"source": "a calculated one from the Alexandria database", "space_group": "P2_1/c", "cell": {"a": 8.914, "b": 7.076, "c": 6.897, "beta": 93.58}, "sites": [["Na", "4e", 0.0505, 0.236, 0.0114], ["Na", "4e", 0.3207, 0.6707, 0.9483], ["Zn", "4e", 0.3723, 0.095, 0.8442], ["S", "4e", 0.146, 0.5421, 0.2467], ["S", "4e", 0.4116, 0.1114, 0.193]]}}, "notes_on_the_results": {"notes": ["Through its 5 S, Na1 shares edges with 5 Na and 2 Zn, and corners with 13 Na (Na–S–Na 90 to 164°) and 3 Zn. Through its 5 S, Na2 shares edges with 4 Na and 4 Zn, and corners with 11 Na (Na–S–Na 90 to 164°) and 3 Zn. Through its 4 S, Zn shares edges with 6 Na and 1 Zn, and corners with 6 Na and 4 Zn (Zn–S–Zn 117 to 136°).", "Another structure of this formula, one from the Materials Project in space group Ibam, lies 4 meV per atom above the crystal, which counts as a tie, and has nearly the same volume.", "No moments survive from a start with parallel spins.", "The band gap is direct, at Γ."]}, "run_times": {"relaxation_and_ground_state": ["The learned potential PET-MAD, first guess at the structure, which DFT may not use (20 atoms): 8 s on 4 vCPUs (Intel Xeon).", "r²SCAN single point (20 atoms, 24 k-points, spin-polarised): 67 s on 4 vCPUs (Intel Xeon).", "r²SCAN single point (20 atoms, 96 k-points): 9 s on 16 vCPUs (Intel Xeon).", "r²SCAN relaxation (20 atoms, 24 k-points, 4 steps): 15 s on 16 vCPUs (Intel Xeon).", "r²SCAN single point with band energies (20 atoms, 24 k-points, bands at 75 k-points): 20 s on 16 vCPUs (Intel Xeon).", "r²SCAN single point with band energies (20 atoms, 24 k-points, bands at 5 k-points): 38 s on 4 vCPUs (Intel Xeon).", "Together these used 19 vCPU-minutes."]}}